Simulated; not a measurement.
{"property": "energy of a planar fault", "host": "BeTe", "host_structure": "zinc-blende", "fault": "twin lamella three spacings thick on (1 1 1)", "series": ["The twin lamella three spacings thick on (1 1 1) in zinc-blende crystals", "Planar faults in zinc-blende BeTe"], "definition": "The energy is the excess over the perfect crystal, for each unit of the fault's area. The energy is the whole inclusion's, with both its faces.", "method": "r²SCAN, with plane waves and PAW, in a periodic cell of 36 atoms with no vacuum, and one fault in its 59 Å. The stacking defines the structure, so none was searched for. The atoms and the cell relaxed along the normal, keeping the threefold symmetry. The plane waves faded out smoothly about a cutoff of 300 eV, with Gaussian smearing of 0.01 eV, and energies are taken to zero width. It was relaxed on 7×7×1 k-points, and its energy is on 12×12×1. The DFT code's search for lower electronic states ran on each final structure, and included magnetic ones. HSE06, PBEsol and LDA repeated it as single points on r²SCAN's structures, at 300, 300 and 300 eV. The structures were scaled by 0.991 for PBEsol and 0.982 for LDA, which brings the pure host to that functional's own volume. HSE06 took the coarser mesh, and its energies add r²SCAN's change from that to the finer one. TASK gave band edges alone. There is no spin–orbit coupling, and no vibration or temperature. Neighbours are listed out to 2.99 Å, or to 1.22 times the nearest one's distance if that is more.", "known_errors": "Against measured intrinsic, I2 and single Shockley faults in 20 semiconductors, the median error was 10% (6 mJ/m²) in r²SCAN, 11% in HSE06, 18% in PBEsol and 29% in LDA. r²SCAN missed by a factor of 1.7 to 4.6 in ZnO, where it was low, and in GaN, InN, BeO, ZnS and ZnSe, where it was high. Other stackings' energies weren't checked. Cells half as long again moved 14 faults' energies by 1.2 mJ/m² (0.5%) on average, and at most by 9 (2.5%).", "fault_energy_mJ_per_m2": {"r2SCAN": 23.4, "HSE06": 23.1, "PBEsol": 10.2, "LDA": 10.2}, "agreement": "The methods agree on the sign. They span 13.2, or 79% of their mean size.", "band_edges": {"about": "These are one-electron levels of the repeated cell, with no exciton. Each shift is from the perfect crystal's edge, aligned by the atoms' potentials midway between faults, and a narrowing over the gap means that the bands overlap. r²SCAN looked for the edges at the crystal's valleys and along lines of the plane's zone, and the other functionals took its best k-points, which are in the cell's first two reciprocal vectors. A share is a level's within 7 Å of a fault's middle, where 28% of the atoms lie. A level that the fault binds weakly or repels depends on the faults' spacing, and on the field that their steps of potential leave between them. A shift away from the gap comes from the repetition, and a lone fault has none. Against 12 measured falls of an exciton's energy at stacking faults, HSE06's narrowing had a median error of 23% (0.03 eV). It was within 15% for six of seven faults in 4H-SiC and 78% too large for the (4,1) fault, and 31 to 52% too small in GaN, ZnO and GaAs. Other boundaries' levels weren't checked. Cells half as long again moved five narrowings by 0.02 eV (14%) on average, and more than doubled 3C-SiC's, which is polar.", "HSE06": {"perfect_gap_eV": 2.69, "narrowing_eV": -0.017, "last_filled_level": {"shift_eV": 0.016, "share_near_a_fault": 0.5, "k_in_the_plane": [0.0, 0.0]}, "first_empty_level": {"shift_eV": 0.033, "share_near_a_fault": 0.03, "k_in_the_plane": [0.5, 0.5]}}, "r2SCAN": {"perfect_gap_eV": 2.376, "narrowing_eV": -0.017, "last_filled_level": {"shift_eV": 0.015, "share_near_a_fault": 0.48, "k_in_the_plane": [0.0, 0.0]}, "first_empty_level": {"shift_eV": 0.032, "share_near_a_fault": 0.03, "k_in_the_plane": [0.5, 0.5]}}, "TASK": {"perfect_gap_eV": 3.165, "narrowing_eV": -0.019, "last_filled_level": {"shift_eV": 0.013, "share_near_a_fault": 0.47, "k_in_the_plane": [0.0, 0.0]}, "first_empty_level": {"shift_eV": 0.032, "share_near_a_fault": 0.03, "k_in_the_plane": [0.5, 0.5]}}, "agreement_on_the_narrowing": "The methods agree on the sign. They span 0.002, or 11% of their mean size."}, "rise_in_an_electron's_potential_energy_across_the_fault_towards_the_cation_face_eV": {"r2SCAN": -0.043, "HSE06": -0.041, "PBEsol": -0.046, "LDA": -0.051}, "at_the_fault_r2SCAN": {"energy_for_each_cell_of_the_plane_meV": 20.2, "area_of_that_cell_ang2": 13.86, "on_the_coarser_mesh_mJ_per_m2": 23.6, "expansion_along_the_normal_ang": 0.039, "before_relaxing_mJ_per_m2": 25.3, "layers_by_cubic_or_hexagonal_stacking": "ccccccchcchccccccc", "nearest_inequivalent_atoms": [{"element": "Te", "height_ang": -3.68, "stacking": "hexagonal", "neighbours_ang": "3 Be at 2.452, 1 Be at 2.465", "bader_charge_e": -1.56}, {"element": "Be", "height_ang": -2.86, "stacking": "cubic", "neighbours_ang": "1 Te at 2.447, 3 Te at 2.452", "bader_charge_e": 1.56}, {"element": "Te", "height_ang": -0.41, "stacking": "cubic", "neighbours_ang": "4 Be at 2.449", "bader_charge_e": -1.56}, {"element": "Be", "height_ang": 0.41, "stacking": "cubic", "neighbours_ang": "4 Te at 2.450", "bader_charge_e": 1.56}, {"element": "Te", "height_ang": 2.86, "stacking": "cubic", "neighbours_ang": "4 Be at 2.451", "bader_charge_e": -1.56}, {"element": "Be", "height_ang": 3.68, "stacking": "hexagonal", "neighbours_ang": "3 Te at 2.452, 1 Te at 2.465", "bader_charge_e": 1.56}]}, "perfect_crystal_r2SCAN": {"space_group": "F-43m (216)", "unstrained_cell_to_which_the_indices_refer": {"a_ang": 5.658, "b_ang": 5.658, "c_ang": 5.658, "alpha": 90.0, "beta": 90.0, "gamma": 90.0}, "bulk_modulus_at_fixed_shape_and_sites_GPa": 59, "unstrained_gap_eV": 2.38, "atoms": [{"element": "Te", "neighbours_ang": "4 Be at 2.450", "bader_charge_e": -1.56}, {"element": "Be", "neighbours_ang": "4 Te at 2.450", "bader_charge_e": 1.56}]}, "structure_r2SCAN": {"space_group": "P3m1 (156)", "cell_ang": [[4.001, 0.0, 0.0], [2.0, 3.465, 0.0], [0.0, 0.0, 58.841]], "atoms_ang": ["Be 0.000 0.000 -0.020", "Te 0.000 0.000 2.430", "Be 4.001 2.310 3.247", "Te 4.001 2.310 5.697", "Be 2.000 1.155 6.514", "Te 2.000 1.155 8.964", "Be 0.000 0.000 9.780", "Te 0.000 0.000 12.230", "Be 4.001 2.310 13.047", "Te 4.001 2.310 15.497", "Be 2.000 1.155 16.313", "Te 2.000 1.155 18.763", "Be 0.000 0.000 19.580", "Te 0.000 0.000 22.029", "Be 4.001 2.310 22.850", "Te 4.001 2.310 25.315", "Be 0.000 0.000 26.137", "Te 0.000 0.000 28.584", "Be 2.000 1.155 29.401", "Te 2.000 1.155 31.850", "Be 4.001 2.310 32.671", "Te 4.001 2.310 35.136", "Be 2.000 1.155 35.958", "Te 2.000 1.155 38.405", "Be 0.000 0.000 39.221", "Te 0.000 0.000 41.671", "Be 4.001 2.310 42.488", "Te 4.001 2.310 44.938", "Be 2.000 1.155 45.754", "Te 2.000 1.155 48.204", "Be 0.000 0.000 49.021", "Te 0.000 0.000 51.471", "Be 4.001 2.310 52.288", "Te 4.001 2.310 54.738", "Be 2.000 1.155 55.554", "Te 2.000 1.155 58.004"]}, "run_times": ["r²SCAN relaxation of the perfect crystal, in the DFT code (2 atoms): 7 s on 8 vCPUs (AMD EPYC).", "r²SCAN relaxation of a fault, with single points of it and of the perfect crystal, in the DFT code (36 atoms): 370 s on 16 vCPUs (Intel Xeon).", "HSE06 single points on r²SCAN's structures, in the DFT code (36 atoms): 417 s on 16 vCPUs (AMD EPYC).", "PBEsol search for the perfect crystal's volume, in the DFT code (2 atoms): 5 s on 8 vCPUs (AMD EPYC).", "PBEsol single points on r²SCAN's structures, in the DFT code (36 atoms): 125 s on 16 vCPUs (Intel Xeon).", "LDA search for the perfect crystal's volume, in the DFT code (2 atoms): 4 s on 8 vCPUs (AMD EPYC).", "LDA single points on r²SCAN's structures, in the DFT code (36 atoms): 42 s on 16 vCPUs (Intel Xeon).", "TASK single points on r²SCAN's structures, in the DFT code (36 atoms): 172 s on 16 vCPUs (Intel Xeon 6975P-C)."]}